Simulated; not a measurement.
{"formula": "BaC2O4·2H2O", "space_group": "P2_1/c", "property": "lattice thermal conductivity", "of": {"temperature_K": 300}, "method": {"name": "the phonons' Boltzmann equation with three-phonon, four-phonon and isotope scattering, and wave-like tunnelling between branches, on forces from r²SCAN+rVV10", "program": "The DFT code, phono3py 4.13 and FourPhonon 1.3, with our own scripts for the force constants", "known_error": "In our tests near 300 K, some in PBEsol, crystals that were too anharmonic for this method or had imaginary modes came out at 0.3 to 4 times the measured value."}, "notes": ["The crystal is taken as perfectly ordered, and any mixing of its elements on one kind of site, as in a solid solution, would usually lower the conductivity, and greatly if their masses differ widely.", "Wavevectors q are in the reciprocal axes of the conventional cell.", "The remaining notes are on the crystal's structure and ground state.", "The gap in r²SCAN+rVV10 is typically 20 to 30% too narrow, by our tests."], "caution": "Some of these results are doubtful; see the notes after them.", "values": {"conductivity_W_per_m_K": null}, "structure": {"cell": {"a": 7.394, "b": 11.011, "c": 6.994, "beta": 105.9}, "sites": [["Ba", "4e", 0.1941, 0.0093, 0.2888], ["H", "4e", 0.2522, 0.2175, 0.9022], ["H", "4e", 0.3632, 0.5227, 0.2747], ["H", "4e", 0.4058, 0.1109, 0.7366], ["H", "4e", 0.4643, 0.242, 0.4653], ["C", "4e", 0.0378, 0.7469, 0.4894], ["C", "4e", 0.2086, 0.6994, 0.4206], ["O", "4e", 0.0125, 0.6412, 0.9954], ["O", "4e", 0.0615, 0.1652, 0.9622], ["O", "4e", 0.2296, 0.5862, 0.4241], ["O", "4e", 0.3107, 0.7237, 0.8687], ["O", "4e", 0.353, 0.2524, 0.8508], ["O", "4e", 0.4199, 0.028, 0.6902]], "relaxed_in": "r²SCAN+rVV10", "starting_structure": "a calculated one from the Materials Project"}, "ground_state": {"method": "r²SCAN+rVV10", "program": "dft", "energy_above_hull_meV_per_atom": 29, "magnetic_order": "none"}, "notes_on_the_results": {"notes": ["The conductivity isn't settled, since the calculation gives its phonons a mean width of 8.2% of their frequencies, which is too wide for the method, whose limit is 8%. That width may be the method's error, since the crystal has stiff bonds, with phonons up to 3489 cm⁻¹, and where such bonds swing, as in a molecular ion, this method can overstate four-phonon scattering. Without four-phonon scattering, whose calculated rates are unsure once they are so high, the mean width would be 3.0%. The fitted force constants give no imaginary phonon.", "The solution itself came to 1.13 W/(m K), as a mean over directions. That and the figures below may be far off, and count as no values. In our tests, crystals that were too anharmonic mostly came out at 0.4 to 0.9 times their measured conductivities, but CuI at 4 times. The force constants were fitted to the forces in 70 randomly displaced supercells, with Born charges found by perturbation theory with r²SCAN.", "By direction, the solution came to 1.10 W/(m K) along a, 1.21 along b and 1.12 along c, and its principal values are 1.01, 1.17 and 1.21. The lowest lies 32° from the normal to b and c.", "The heat capacity is 2.12 MJ/(m³ K). In displacements as large as classical thermal motion's, the cubic forces are 16% of the harmonic ones. The strongest bonds set that figure, which says little of a loosely held atom. Over all the modes, most of which carry little heat, the phonons' widths are on average 8.2% of their frequencies, and would be 3.0% without four-phonon scattering. Four-phonon collisions make 26% of the scattering of those that carry the heat.", "Half of the heat is carried by phonons below 41 cm⁻¹, and nine tenths below 100, in a spectrum that reaches 3489 and whose widest gap runs from 1715 to 3232. Half is carried by free paths of over 11 nm, in modes that hold 0.48% of the heat capacity. Half is carried by phonons that are faster than 2.2 km/s, and half by those that live longer than 4.3 ps. These medians follow whichever modes still carry the heat, so more scattering can raise them.", "By frequency, in steps of 20 cm⁻¹ from zero, the shares of the heat are 4, 45, 29, 8, 3, 2, 1, 1 and 1%, with 5% above 180. By branch, counted from the lowest at each wavevector, the first 6 carry 25, 26, 19, 3, 11 and 1%, and the other 150 together 15%.", "These are the 8 modes with the largest shares of the heat on this mesh of 75 wavevectors, each with its number of equivalent wavevectors, its frequency, speed and lifetime, and their joint share: branch 3 at q = (0, 0, 1/5), ×2, 41 cm⁻¹, 4.0 km/s, 8.1 ps, 8.0%; branch 5 at q = (0, 1/3, 0), ×2, 56 cm⁻¹, 4.3 km/s, 3.9 ps, 5.3%; branch 1 at q = (1/5, 0, 0), ×2, 19 cm⁻¹, 1.9 km/s, 21 ps, 4.3%; branch 2 at q = (1/5, 0, −1/5), ×2, 28 cm⁻¹, 2.4 km/s, 11 ps, 3.8%; branch 1 at q = (0, 1/3, 0), ×2, 20 cm⁻¹, 2.0 km/s, 11 ps, 3.4%; branch 2 at q = (0, 1/3, 0), ×2, 26 cm⁻¹, 2.5 km/s, 7.4 ps, 3.3%; branch 2 at q = (0, 0, 1/5), ×2, 22 cm⁻¹, 2.4 km/s, 8.9 ps, 3.3%; branch 3 at q = (1/5, 0, 0), ×2, 38 cm⁻¹, 3.6 km/s, 4.3 ps, 3.3%. The modes nearest Γ also stand for the longer waves that the mesh misses, so their shares, and those of the lowest frequencies, depend on the mesh. The four-phonon rates are sampled at random, so the lifetime and share of a mode that is scattered mostly that way can be far off.", "It would be 25% higher without four-phonon scattering, the same with one isotope of each element, and the same by relaxation times, which treat every collision as resisting the flow. Tunnelling between modes gives 48% of it, or 0.54 W/(m K), which is left out of the shares of the heat above. Our own correction for the longest sound waves, which phono3py's mesh samples poorly, gives 13% of the conductivity. In grains of 100 nm, whose walls scatter every phonon, it is 1.04 W/(m K), or 92% as much. That includes 0.54 W/(m K) of tunnelling, which was calculated again with the walls' scattering added to the modes' widths. Of the heat in those grains, tunnelling aside, half is carried below 41 cm⁻¹ and nine tenths below 109, and the lowest three branches carry 67%. With tunnelling, the conductivity within such a grain is 1.02 W/(m K) along a, 1.14 along b and 1.01 along c. Tunnelling isn't calculated again for the mean values without four-phonon scattering and with one isotope of each element, but is held at 0.54 W/(m K).", "By the fitted force constants, the lowest optical mode at Γ is 50 cm⁻¹, with 75% of its kinetic energy on Ba and 23% on O; and the lowest mode of the waves that double the cell, at q = (0, 1/2, 0), is 30 cm⁻¹, with 57% of its kinetic energy on Ba and 34% on O. Under 40 cm⁻¹ the fit can be off by tens of cm⁻¹, and can hide a weak instability. A mode can be low because its atoms are heavy, so these shares needn't show which atom is held most loosely.", "At 300 K its phonons are strongly damped. Heat then also shifts their frequencies, which is left out, and can change the value by a third or more. The widths and the four-phonon share may be too high, and the conductivity too low, since the crystal has stiff bonds, with phonons up to 3489 cm⁻¹, and where such bonds swing, as in a molecular ion, this method can overstate four-phonon scattering. Hydrogen's zero-point motion is large, and its effect on the force constants is left out. In our test, r²SCAN gave LiH 1.5 times its measured conductivity, and NaH 3 times a pressed pellet's.", "A separate calculation of its harmonic spectrum, by frozen waves, found no imaginary mode at its own wavevectors."]}, "run_times": {"this_property": ["Drawing of randomly displaced supercells: 8 s on 4 vCPUs (Intel Xeon).", "r²SCAN+rVV10 single point, 74 runs: from 6 s (156 atoms, 2 k-points) to 51 s (260 atoms, 3 k-points) on 16 vCPUs, summing to 19 min.", "r²SCAN DFPT permittivity and Born charges with their ground state (52 atoms, 20 k-points, further k-points of its own for the field's response): 27 s on 16 vCPUs (AMD EPYC).", "phono3py and FourPhonon, phonon Boltzmann transport with three-phonon scattering and randomly sampled four-phonon processes, after a fit of force constants to given forces (52 atoms, 75 three-phonon q-points): 24 min on 16 vCPUs (Intel Xeon).", "Together these used 12 vCPU-hours."]}}